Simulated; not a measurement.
{"molecule": "BeF", "what": "The cross section and rate for the ionisation of beryllium monofluoride by electrons, with its polarisability, in the gas", "formula": "BeF", "about": "Each species is calculated as one molecule in vacuum, in its lowest form found. Molecules are chosen to fill series, and some have never been made.", "series": ["The ions of MF, in the gas", "The ions of BeX, in the gas"], "method": {"structure": "The lowest form found of the neutral, a doublet, from starts that the learned potential OrbMol-v2 proposed. It was relaxed in ωB97X-D3(BJ), in PySCF.", "cross_section": "The binary-encounter-Bethe (BEB) model of Kim and Rudd (Phys. Rev. A 50, 3954), a formula with no fitted constant, on the binding and kinetic energies of Hartree–Fock orbitals from PySCF 2.15.1. Those are in def2-TZVP. The level with the largest share (100%) of the orbital that ωB97X-D3(BJ)'s ion lacks is moved to ωB97M-V's vertical ionisation energy, as is any that lies above that, and the others keep Hartree–Fock's energies, which are often too deep. The rates depend strongly on those levels, so they're rougher than the peak. It's the total over all the ions that a collision gives, but leaves out excitation followed by autoionisation. Orbitals of like energies are listed together.", "on_G₀W₀'s_levels": "The same sum, on ωB97X-D3(BJ)'s orbitals in that basis, with their binding energies from PySCF's G₀W₀ (density-fitted, by analytic continuation), and with no level moved. Each estimates a band of the photoelectron spectrum, without spin–orbit coupling, though beyond about 20 eV a real band often breaks up into satellites. Levels that DFT puts deeper than 40 eV only keep DFT's energies, and are marked so. A level's make-up is Löwdin's, in the free atoms' orbitals. Each spin has levels of its own, which only roughly stand for the ion's multiplets.", "dipole_and_polarisability": "ωB97M-V without its VV10 term, in PySCF, with all electrons in x2c-TZVPPall and diffuse functions. The polarisability is the electronic part alone, from the dipole in small static fields."}, "checks_against_measurements": ["On 13 measured peak cross sections of main-group molecules (etchants, CO2 and halides of Si, Ga, Ge and Sn), BEB on Hartree–Fock's levels is off by a mean of 1.54 Å² (20.6%), and it misses the limits that were set beforehand (20% in values, 50% in their differences, and 85% of those with the right sign). Its mean signed error is -9.8%, and its largest is 3.71 Å². Its differences between related molecules are 38% off, and 10 of the 11 that are clearly not zero have the right sign. On those 13, BEB on G₀W₀'s levels is off by 22.7%, and misses the limits too. On 7 more (alcohols, oxides of nitrogen and C2H2), which are too few to judge, the two are off by 12.5% and 20.6%, or 16.1% and 19.5% with a rough value for SiMe4.", "The rates, and the cross sections away from the peak, aren't checked.", "On 240 measured photoelectron bands up to 20 eV, of 50 small closed-shell molecules with no metal (matched in order), G₀W₀ is off by a mean of 0.24 eV (1.6%) and at most 1.0 eV, which passes the limit of 3% that was set beforehand. On 58 measured first bands of closed shells, many with heavy atoms, G₀W₀ is off by a mean of 0.15 eV (1.3%) and at most 0.5 eV, which passes the limit of 3% that was set beforehand. Radicals' aren't checked.", "On 16 measured polarisabilities (of hydrides, halides, three metallocenes and OsO4), ωB97M-V is off by a mean of 0.31 Å³ (3.6%), which passes the limit of 6% that was set beforehand, as do its trends. It had no case like this one, so this counts as unchecked."], "vertical_ionisation_energy_eV": {"ωB97M-V": 8.96, "PBE0-D3(BJ)": 9.26, "r²SCAN-D4": 9.2, "B2GP-PLYP-D3(BJ)": 9.15, "CCSD(T)": 9.07}, "Hartree–Fock_orbitals_[binding_eV,kinetic_eV,electrons]": [[9.3, 14.7, 1, "moved to the ionisation energy"], [17.1, 79.8, 4], [18.7, 82.8, 2], [42.2, 105.0, 2], [128.7, 184.1, 2], [714.6, 1013.4, 2]], "BEB_cross_section_Å²": {"10 eV": 0.135, "12 eV": 0.392, "15 eV": 0.704, "20 eV": 1.18, "30 eV": 2.0, "50 eV": 2.64, "70 eV": 2.81, "100 eV": 2.78, "200 eV": 2.32, "500 eV": 1.45, "1000 eV": 0.905}, "its_peak": {"eV": 80, "Å²": 2.82}, "BEB_rate_coefficient_for_Maxwellian_electrons_m³_per_s": {"kT = 2 eV": {"value": 1.7e-16, "with_the_methods'_highest_and_lowest_ionisation_energies": [1.4e-16, 1.7e-16]}, "kT = 3 eV": {"value": 1e-15, "with_the_methods'_highest_and_lowest_ionisation_energies": [8.8e-16, 1e-15]}, "kT = 5 eV": {"value": 5.1e-15, "with_the_methods'_highest_and_lowest_ionisation_energies": [4.6e-15, 5.1e-15]}, "kT = 10 eV": {"value": 2.2e-14, "with_the_methods'_highest_and_lowest_ionisation_energies": [2e-14, 2.2e-14]}}, "on_G₀W₀'s_levels": {"G₀W₀_levels_[binding_eV,kinetic_eV,electrons,make-up]": [[9.1, 15.9, 1, "80% Be 2s"], [15.5, 80.0, 4, "98% F 2p"], [17.1, 84.0, 2, "94% F 2p"], [36.6, 106.1, 2, "94% F 2s"], [114.0, 183.7, 2, "100% Be 1s", "DFT's"], [673.2, 1012.9, 2, "100% F 1s", "DFT's"]], "BEB_cross_section_Å²": {"10 eV": 0.106, "12 eV": 0.346, "15 eV": 0.644, "20 eV": 1.26, "30 eV": 2.15, "50 eV": 2.87, "70 eV": 3.06, "100 eV": 3.03, "200 eV": 2.53, "500 eV": 1.58, "1000 eV": 0.988}, "its_peak": {"eV": 80, "Å²": 3.08}, "BEB_rate_coefficient_for_Maxwellian_electrons_m³_per_s": {"kT = 2 eV": 1.5e-16, "kT = 3 eV": 9.6e-16, "kT = 5 eV": 5.1e-15, "kT = 10 eV": 2.3e-14}, "agreement": "Its first level, at 9.12 eV, is 2% above ωB97M-V's vertical ionisation energy. Its peak is 9% above that on Hartree–Fock's levels, and its rate at kT = 3 eV is 6% below theirs."}, "in_ωB97M-V": {"dipole_moment_D": 1.35, "mean_polarisability_Å³": 4.19}, "atoms_in_ωB97X-D3(BJ)_Å": "Be 0.000 0.000 0.000; F 0.136 0.553 1.255", "run_times": ["ωB97X-D3(BJ) relaxations of a neutral species, with its vibrations, and its single points in four functionals and with spin–orbit coupling, and its ions at that structure, its Hartree–Fock orbitals and its dipole in small fields, in PySCF (2 atoms): 42 s on 4 vCPUs (AMD EPYC).", "ωB97X-D3(BJ) single points of a neutral and its cation, with the neutral's Hartree–Fock orbitals and G0W0 levels, in PySCF (2 atoms): 7 s on 4 vCPUs (AMD EPYC)."]}